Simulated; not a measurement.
{"formula": "Gd3Cu3Sb4", "space_group": "I-43d", "property": "lattice thermal conductivity", "of": {"temperature_K": 300}, "method": {"name": "the phonons' Boltzmann equation with three-phonon, four-phonon and isotope scattering but none by spins, and wave-like tunnelling between branches, on forces from r²SCAN", "program": "The DFT code, phono3py 4.13 and FourPhonon 1.3, with our own scripts for the force constants", "known_error": "In our test of r²SCAN near 300 K on 44 crystals that are bonded in three dimensions, it lay typically 13% above single crystals' measured values and 50% above polycrystals', and one in ten was off by a factor of 2. None of those was a metal or a magnet, or held hydrogen."}, "notes": ["The crystal is taken as perfectly ordered, and any mixing of its elements on one kind of site, as in a solid solution, would usually lower the conductivity, and greatly if their masses differ widely.", "The conductivity is a mean over directions, for the perfect lattice as it is at 0 K, whether or not that survives to this temperature.", "The strongest bonds set the cubic forces' share, which says little of a loosely held atom.", "The carriers' medians are weighted by the heat that each mode carries, and that of the free path needn't be the product of the other two. These medians follow whichever modes still carry the heat, so more scattering can raise them.", "Branches are counted from the lowest at each wavevector.", "The phonons' mesh has 343 wavevectors, and a listed mode's share of the heat is that of all its equivalent wavevectors together. The modes nearest Γ also stand for the longer waves that the mesh misses, so their shares, and those of the lowest frequencies, depend on the mesh.", "Tunnelling between branches is in the conductivity, and is left out of the shares of the heat and of the medians.", "The heat capacity and the diffusivity too are the vibrations' alone.", "Wavevectors q are in the reciprocal axes of the conventional cell.", "The values leave out spin–orbit coupling.", "The remaining notes are on the crystal's structure and ground state.", "r²SCAN can choose the wrong magnetic order, or give one to a crystal that really has none."], "caution": "Some of these results are doubtful; see the notes after them.", "values": {"conductivity_W_per_m_K": 2.4, "isotopically_pure_conductivity_W_per_m_K": 2.4, "conductivity_in_100_nm_grains_W_per_m_K": 1.6, "frequency_below_which_heat_is_carried_in_100_nm_grains_cm-1": {"50%": 49, "90%": 121}, "percent_of_heat_by_the_lowest_three_branches_in_100_nm_grains": 65, "lattice_thermal_diffusivity_mm2_per_s": 1.3, "isochoric_heat_capacity_MJ_per_m3_K": 1.8, "heat_carriers": {"median_free_path_nm": 40, "median_speed_km_per_s": 2.2, "median_lifetime_ps": 13, "percent_of_heat_capacity_that_carries_half_the_heat": 0.51}, "frequency_below_which_heat_is_carried_cm-1": {"50%": 37, "90%": 110}, "percent_of_heat_by_frequency_cm-1": {"0 to 20": 21, "20 to 40": 31, "40 to 60": 24, "60 to 80": 7, "80 to 100": 5, "100 to 120": 6, "120 to 140": 5, "over 140": 2}, "percent_of_heat_by_branch": {"1": 25, "2": 24, "3": 27, "4": 1, "5": 0, "6": 0, "7 to 60": 22}, "modes_that_carry_the_most_heat": [{"branch": 3, "at": "q = (1/7, 1/7, 0)", "equivalent_wavevectors": 12, "frequency_cm-1": 29, "speed_km_per_s": 4.0, "lifetime_ps": 31, "percent_of_heat": 13.7}, {"branch": 1, "at": "q = (1/7, 1/7, 0)", "equivalent_wavevectors": 12, "frequency_cm-1": 17, "speed_km_per_s": 2.4, "lifetime_ps": 74, "percent_of_heat": 11.4}, {"branch": 2, "at": "q = (1/7, 1/7, 0)", "equivalent_wavevectors": 12, "frequency_cm-1": 17, "speed_km_per_s": 2.4, "lifetime_ps": 59, "percent_of_heat": 9.3}, {"branch": 3, "at": "q = (2/7, 1/7, 1/7)", "equivalent_wavevectors": 24, "frequency_cm-1": 49, "speed_km_per_s": 3.7, "lifetime_ps": 12, "percent_of_heat": 6.2}, {"branch": 2, "at": "q = (2/7, 1/7, 1/7)", "equivalent_wavevectors": 24, "frequency_cm-1": 29, "speed_km_per_s": 2.2, "lifetime_ps": 23, "percent_of_heat": 4.5}, {"branch": 1, "at": "q = (2/7, 1/7, 1/7)", "equivalent_wavevectors": 24, "frequency_cm-1": 29, "speed_km_per_s": 2.2, "lifetime_ps": 18, "percent_of_heat": 3.5}, {"branch": 3, "at": "q = (2/7, 0, 0)", "equivalent_wavevectors": 6, "frequency_cm-1": 40, "speed_km_per_s": 3.8, "lifetime_ps": 19, "percent_of_heat": 3.1}, {"branch": 2, "at": "q = (3/7, 2/7, 1/7)", "equivalent_wavevectors": 48, "frequency_cm-1": 42, "speed_km_per_s": 1.9, "lifetime_ps": 11, "percent_of_heat": 2.6}], "heat_capacity_weighted_anharmonic_linewidth_percent_of_frequency": 1.2, "cubic_forces_at_classical_thermal_displacements_percent_of_harmonic": 17, "four_phonon_percent_of_heat_carrying_phonons_scattering": 4, "tunnelling_percent_of_conductivity": 9}, "structure": {"cell": {"a": 9.616}, "sites": [["Gd", "12a", 0.375, 0, 0.25], ["Cu", "12b", 0.875, 0, 0.25], ["Sb", "16c", 0.0784, 0.0784, 0.0784]], "relaxed_in": "r²SCAN", "starting_structure": "a calculated one from the Materials Project"}, "ground_state": {"method": "r²SCAN", "program": "dft", "energy_above_hull_meV_per_atom": 0, "magnetic_order": "ferrimagnetic", "kind_of_order_is_decided_in_this_method": false}, "notes_on_the_results": {"notes": ["The force constants were fitted to the forces in 50 randomly displaced supercells, without the long-range forces of Born charges, which couldn't be calculated.", "The forces are those of the ferrimagnetic state that was calculated, at 0 K. Its spins then have less symmetry than the crystal, so the fit averages the force constants over their domains, and misses the harmonic forces by 0.7%. Heat that the spins carry is left out, and so is their scattering of phonons. That scattering would lower the lattice's part, above all where the spins are disordered. In our test at 300 K, MnF₂, MnO and MnTe, and NiO and Fe₂O₃ with a U, came out at 0.7 to 1.4 times their measured conductivities, but Cr₂O₃ at 3.4 times.", "The conductivity would be 4% higher without four-phonon scattering, and unchanged in the relaxation-time approximation.", "Our own correction for the longest sound waves, which phono3py's mesh samples poorly, gives 16% of the conductivity.", "The grains' walls are taken to scatter every phonon. The conductivity in grains includes 0.21 W/(m K) of tunnelling, which was calculated again with the walls' scattering added to the modes' widths.", "Tunnelling isn't calculated again for the mean values without four-phonon scattering and with one isotope of each element, but is held at 0.21 W/(m K).", "By the fitted force constants, the lowest optical mode at Γ is 66 cm⁻¹, with 78% of its kinetic energy on Gd and 16% on Sb; and the lowest mode of the waves that double the cell, at N, is 52 cm⁻¹, moving the atoms mostly across the wavevector, with 55% of its kinetic energy on Gd, 30% on Sb and 16% on Cu. A mode can be low because its atoms are heavy, so these shares needn't show which atom is held most loosely.", "A separate calculation of its harmonic spectrum, by frozen waves, found no imaginary mode at its own wavevectors.", "The remaining notes are on the crystal's structure and ground state.", "The magnetic order is undecided, since the lowest states are too close to rank with confidence.", "The ground state's band edges weren't searched for again with spin–orbit coupling, so its gap with that may be too wide.", "In r²SCAN, a gap as narrow as this crystal's is often half the real one, or less."]}, "run_times": {"this_property": ["Drawing of randomly displaced supercells: 1 s on 4 vCPUs (AMD EPYC).", "r²SCAN single point, 52 runs (spin-polarised): from 91 s (60 atoms, 12 k-points) to 6.7 min (60 atoms, 50 k-points) on 16 vCPUs (AMD EPYC), summing to 3.5 h.", "r²SCAN single point, 2 runs (100 atoms, 36 k-points, spin-polarised): 7.8 to 8.3 min each on 32 vCPUs (AMD EPYC).", "PBEsol single point, 3 runs (20 atoms, spin-polarised): from 23 s (3×3×3 k-mesh) to 76 s (128 k-points) on 4 vCPUs (AMD EPYC), summing to 2.9 min.", "PBEsol relaxation (20 atoms, 4×4×4 k-mesh, spin-polarised, 5 steps): 31 s on 16 vCPUs (AMD EPYC).", "PBEsol single point with band energies, 3 runs (20 atoms, 5×5×5 k-mesh, spin-polarised): from 27 s (bands at 4 k-points) to 39 s (bands at 66 k-points) on 16 vCPUs (AMD EPYC), summing to 96 s.", "phono3py and FourPhonon, phonon Boltzmann transport with three-phonon scattering and randomly sampled four-phonon processes, after a fit of force constants to given forces (20 atoms, 343 three-phonon q-points): 1.7 min on 16 vCPUs (AMD EPYC).", "Together these used 66 vCPU-hours."]}}